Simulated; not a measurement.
{"molecule": "HfBr", "what": "The cross section and rate for the ionisation of hafnium monobromide by electrons, with its polarisability, in the gas", "formula": "BrHf", "about": "Each species is calculated as one molecule in vacuum, in its lowest form found. Molecules are chosen to fill series, and some have never been made.", "series": ["The ions of MBr, in the gas", "The ions of HfX, in the gas", "The ions of HfCpₙBr, in the gas", "The ions of HfClₙBr, in the gas", "The ions of HfBrₙ, in the gas", "The ions of HfBr(NMe2)ₙ, in the gas"], "method": {"structure": "The lowest form found of the neutral, a doublet, from starts that the learned potential OrbMol-v2 proposed. It was relaxed in ωB97X-D3(BJ), in PySCF.", "cross_section": "The binary-encounter-Bethe (BEB) model of Kim and Rudd (Phys. Rev. A 50, 3954), a formula with no fitted constant, on the binding and kinetic energies of Hartree–Fock orbitals from PySCF 2.15.1. Those are in def2-TZVP. The level with the largest share (80%) of the orbital that ωB97X-D3(BJ)'s ion lacks is moved to ωB97M-V's vertical ionisation energy, as is any that lies above that, and the others keep Hartree–Fock's energies, which are often too deep. The rates depend strongly on those levels, so they're rougher than the peak. It's the total over all the ions that a collision gives, but leaves out excitation followed by autoionisation. Orbitals of like energies are listed together. Atoms beyond Ne have that basis uncontracted, and SBKJC core potentials, after Huo and Kim (Chem. Phys. Lett. 319, 576). Ionisation from those cores is left out.", "on_G₀W₀'s_levels": "The same sum, on ωB97X-D3(BJ)'s orbitals in that basis, with their binding energies from PySCF's G₀W₀ (density-fitted, by analytic continuation), and with no level moved. Each estimates a band of the photoelectron spectrum, without spin–orbit coupling, though beyond about 20 eV a real band often breaks up into satellites. Levels that DFT puts deeper than 40 eV only keep DFT's energies, and are marked so. A level's make-up is Löwdin's, in the free atoms' orbitals. Each spin has levels of its own, which only roughly stand for the ion's multiplets.", "dipole_and_polarisability": "ωB97M-V without its VV10 term, in PySCF, with all electrons in x2c-TZVPPall and diffuse functions. The polarisability is the electronic part alone, from the dipole in small static fields."}, "checks_against_measurements": ["On 1 measured peak cross section of a transition metal's compound, BEB on Hartree–Fock's levels is off by 0.30 Å² (2.0%), but that is too few to judge. BEB on G₀W₀'s levels is off by 9.7%.", "The rates, and the cross sections away from the peak, aren't checked.", "On 23 measured first photoelectron bands of transition metals' compounds (mostly closed shells), G₀W₀ is off by a mean of 0.25 eV (2.6%) and at most 0.7 eV, which passes the limit of 5% that was set beforehand. Their deeper levels aren't checked.", "On 16 measured polarisabilities (of hydrides, halides, three metallocenes and OsO4), ωB97M-V is off by a mean of 0.31 Å³ (3.6%), which passes the limit of 6% that was set beforehand, as do its trends. It had no case like this one, so this counts as unchecked."], "doubts": ["Some of these results are doubtful; see the notes after them."], "vertical_ionisation_energy_eV": {"ωB97M-V": 7.06, "PBE0-D3(BJ)": 6.96, "r²SCAN-D4": 6.86, "B2GP-PLYP-D3(BJ)": 6.99, "CCSD(T)": 7.11}, "Hartree–Fock_orbitals_[binding_eV,kinetic_eV,electrons]": [[6.7, 9.5, 1, "moved to the ionisation energy"], [7.9, 17.1, 1], [8.7, 35.0, 1, "moved to the ionisation energy"], [11.6, 17.2, 4], [12.9, 20.1, 2], [27.6, 14.2, 2], [44.3, 44.3, 2], [45.6, 43.4, 2], [46.4, 43.0, 2], [82.2, 33.1, 2]], "BEB_cross_section_Å²": {"8 eV": 0.418, "10 eV": 1.59, "12 eV": 2.66, "15 eV": 4.66, "20 eV": 7.1, "30 eV": 9.39, "50 eV": 10.4, "70 eV": 10.1, "100 eV": 9.18, "200 eV": 6.72, "500 eV": 3.73, "1000 eV": 2.22}, "its_peak": {"eV": 52, "Å²": 10.4}, "BEB_rate_coefficient_for_Maxwellian_electrons_m³_per_s": {"kT = 2 eV": {"value": 1.6e-15, "with_the_methods'_highest_and_lowest_ionisation_energies": [1.6e-15, 1.8e-15]}, "kT = 3 eV": {"value": 7.8e-15, "with_the_methods'_highest_and_lowest_ionisation_energies": [7.7e-15, 8.4e-15]}, "kT = 5 eV": {"value": 3.2e-14, "with_the_methods'_highest_and_lowest_ionisation_energies": [3.2e-14, 3.4e-14]}, "kT = 10 eV": {"value": 1.1e-13, "with_the_methods'_highest_and_lowest_ionisation_energies": [1.1e-13, 1.1e-13]}}, "on_G₀W₀'s_levels": {"G₀W₀_levels_[binding_eV,kinetic_eV,electrons,make-up]": [[6.9, 34.2, 1, "95% Hf 5d"], [7.0, 12.1, 1, "83% Hf 6s"], [7.6, 15.0, 1, "77% Hf 6s"], [11.1, 17.6, 4, "90% Br 4p"], [12.3, 20.3, 2, "82% Br 4p"], [23.6, 14.3, 2, "91% Br 4s"], [41.1, 44.0, 2, "100% Hf 5p", "DFT's"], [42.0, 43.5, 4, "100% Hf 5p", "DFT's"], [74.1, 33.7, 2, "100% Hf 5s", "DFT's"]], "BEB_cross_section_Å²": {"8 eV": 0.502, "10 eV": 1.7, "12 eV": 2.93, "15 eV": 5.1, "20 eV": 7.62, "30 eV": 10.0, "50 eV": 11.1, "70 eV": 10.7, "100 eV": 9.78, "200 eV": 7.14, "500 eV": 3.95, "1000 eV": 2.34}, "its_peak": {"eV": 51, "Å²": 11.1}, "BEB_rate_coefficient_for_Maxwellian_electrons_m³_per_s": {"kT = 2 eV": 1.8e-15, "kT = 3 eV": 8.5e-15, "kT = 5 eV": 3.5e-14, "kT = 10 eV": 1.2e-13}, "agreement": "Its first level, at 6.90 eV, is 1% below ωB97M-V's vertical ionisation energy without its spin–orbit shift. Its peak is 7% above that on Hartree–Fock's levels, and its rate at kT = 3 eV is 9% above theirs."}, "in_ωB97M-V": {"dipole_moment_D": 1.98, "mean_polarisability_Å³": 15.1}, "atoms_in_ωB97X-D3(BJ)_Å": "Hf 0.000 0.000 0.000; Br 0.067 0.899 2.286", "notes_on_the_results": {"doubts": ["The spin–orbit shift, which is only rough for a transition metal's ions, is 0.11 eV for the vertical ionisation energy.", "In the reference determinant of B2GP-PLYP-D3(BJ), HfBr is a mixture of spins (⟨S²⟩ is 0.94, against 0.75 for a pure doublet), which makes B2GP-PLYP-D3(BJ) less sure.", "In ωB97M-V, HfBr⁺ at the neutral's structure is a mixture of spins (⟨S²⟩ is 0.47, against 0.00 for a pure singlet), and no energy is corrected for that."]}, "run_times": ["ωB97X-D3(BJ) relaxations of a neutral species, with its vibrations, and its single points in four functionals and with spin–orbit coupling, and its ions at that structure, its Hartree–Fock orbitals and its dipole in small fields, in PySCF (2 atoms): 513 s on 4 vCPUs (AMD EPYC).", "ωB97X-D3(BJ) single points of a neutral and its cation, with the neutral's Hartree–Fock orbitals and G0W0 levels, in PySCF (2 atoms): 21 s on 4 vCPUs (AMD EPYC)."]}